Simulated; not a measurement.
{"material": "amorphous Zr₀.₇Lu₀.₃O₁.₈₅ on GaN", "family": "amorphous insulators on GaN and silicon carbide", "design": {"channel": "GaN", "host": "Zr", "guest": "Lu", "share": 0.3, "nitrogen": 0}, "what": "one periodic stack of amorphous Zr₀.₇Lu₀.₃O₁.₈₅ and GaN(0001), with two interfaces", "formula": "Ga120Lu12Zr28H18N120O83", "method": "Quenched from the melt with the learned potential PET-MAD, and partly relaxed in r²SCAN with the channel's inner planes held. The barriers use this stack's line-up, HSE06 edges for the channel, and dielectric-dependent PBE0 edges for the vibrating glass. The channel is two mirrored halves, whose backs are capped with hydrogen and face each other across a gap.", "check_against_measurements": {"summary": "Barriers for holes were compared with 18 photoemission values from three groups, mostly of simple oxides on GaN. A change of insulator within one group's values was 0.63 eV off, against 1.03 eV for predicting no change, but among the metal oxides alone it was hardly better than predicting no change. Barriers for electrons failed the same check (1.6 eV off, no better than no change), and oxynitrides, the interface's own dipole and the other properties are unchecked.", "properties": {"barrier for holes": {"bar": "missed, with an error in a change of 0.63 eV, where 0.5 was allowed and predicting no change gives 1.03", "least_change_taken_as_resolved": "0.65 eV"}}, "failed": {"barrier for electrons": "an error in a change of 1.63 eV, against a bar of 0.50 and 1.60 for predicting no change"}}, "known_limit": "Against 12 measured cases on GaN and SiC, ten of this method's conduction edges were within about 0.8 eV, as often high as low. MgO's was about 3 eV too low, and that of an oxide of Al and Ti 1.5 eV too high. So a change in the barrier for electrons between insulators was no better than predicting none.", "caveats": ["By our own rule, a cell is partly crystallised if its cations' strongest Bragg peak is over half a perfect crystal's. Glassy ones have 0.15 to 0.4 of it, and some lie between.", "The hybrid's gaps of these glasses can miss those of real films by about 2 eV either way. Silica's is 9.9 eV against a measured 8.9 (Afanas'ev and Stesmans, 2000), and MgO's barriers on GaN are 2.3 eV for holes and 0.1 for electrons, against a measured 1.2 and 2.8 (Supardan and colleagues, 2019)."], "against_photoemission": "This very pair wasn't compared. In the check's ZrO₂ on GaN, the insulator's conduction edge over the channel's valence edge is 0.32 eV below one group's measured value, and the barrier for holes is 0.75 eV above one group's measured value. This design may miss by another amount.", "quench_ps": 13.8, "partly_crystallised": false, "strongest_bragg_peak_of_the_cations": 0.28, "barriers_ev": {"electrons": 1.33, "holes": 1.163}, "r2scan_gap_at_one_k_point_ev": 2.348, "largest_force_left_ev_angstrom": 0.089, "structure_from_learned_potential": {"lattice_angstrom": [[9.567, 5.524, 0.0], [-9.567, 5.524, 0.0], [0.0, 0.0, 46.981]], "sites_fractional": [["Ga", 0.9953, 0.5005, 0.5965], ["Ga", 0.1619, 0.8341, 0.5958], ["Ga", 0.9979, 0.0042, 0.5974], ["Ga", 0.1637, 0.3334, 0.5962], ["Ga", 0.3303, 0.6648, 0.596], ["Ga", 0.3294, 0.1653, 0.5985], ["Ga", 0.4982, 0.5031, 0.5979], ["Ga", 0.6653, 0.8354, 0.5956], ["Ga", 0.497, 0.0031, 0.5983], ["Ga", 0.6612, 0.3318, 0.6002], ["Ga", 0.8289, 0.6679, 0.597], ["Ga", 0.8297, 0.1685, 0.594], ["N", 0.1623, 0.6671, 0.5834], ["N", 0.3305, 0.9997, 0.5838], ["N", 0.1667, 0.1682, 0.5835], ["N", 0.3317, 0.4993, 0.5829], ["N", 0.4961, 0.8358, 0.584], ["N", 0.4971, 0.3339, 0.5855], ["N", 0.6632, 0.6672, 0.583], ["N", 0.8327, 0.0018, 0.5825], ["N", 0.6606, 0.1692, 0.5834], ["N", 0.8266, 0.4977, 0.5844], ["N", 0.9953, 0.8345, 0.5836], ["N", 0.9989, 0.3368, 0.5827], ["Ga", 0.166, 0.6666, 0.5417], ["Ga", 0.3335, 0.0003, 0.5421], ["Ga", 0.1671, 0.1668, 0.5421], ["Ga", 0.3335, 0.4997, 0.5417], ["Ga", 0.4995, 0.8342, 0.5421], ["Ga", 0.5, 0.3334, 0.543], ["Ga", 0.666, 0.6663, 0.5418], ["Ga", 0.8338, 1.0, 0.5414], ["Ga", 0.6651, 0.1674, 0.542], ["Ga", 0.8317, 0.499, 0.5424], ["Ga", 0.9991, 0.8335, 0.5419], ["Ga", 0.0005, 0.3343, 0.5414], ["N", 0.0, 0.5, 0.5283], ["N", 0.1667, 0.8333, 0.5283], ["N", 0.0, 0.0, 0.5283], ["N", 0.1667, 0.3333, 0.5283], ["N", 0.3333, 0.6667, 0.5283], ["N", 0.3333, 0.1667, 0.5283], ["N", 0.5, 0.5, 0.5283], ["N", 0.6667, 0.8333, 0.5283], ["N", 0.5, 0.0, 0.5283], ["N", 0.6667, 0.3333, 0.5283], ["N", 0.8333, 0.6667, 0.5283], ["N", 0.8333, 0.1667, 0.5283], ["Ga", 0.0, 0.5, 0.4866], ["Ga", 0.1667, 0.8333, 0.4866], ["Ga", 0.0, 0.0, 0.4866], ["Ga", 0.1667, 0.3333, 0.4866], ["Ga", 0.3333, 0.6667, 0.4866], ["Ga", 0.3333, 0.1667, 0.4866], ["Ga", 0.5, 0.5, 0.4866], ["Ga", 0.6667, 0.8333, 0.4866], ["Ga", 0.5, 0.0, 0.4866], ["Ga", 0.6667, 0.3333, 0.4866], ["Ga", 0.8333, 0.6667, 0.4866], ["Ga", 0.8333, 0.1667, 0.4866], ["N", 0.1667, 0.6667, 0.473], ["N", 0.3333, 1.0, 0.473], ["N", 0.1667, 0.1667, 0.473], ["N", 0.3333, 0.5, 0.473], ["N", 0.5, 0.8333, 0.473], ["N", 0.5, 0.3333, 0.473], ["N", 0.6667, 0.6667, 0.473], ["N", 0.8333, 1.0, 0.473], ["N", 0.6667, 0.1667, 0.473], ["N", 0.8333, 0.5, 0.473], ["N", 0.0, 0.8333, 0.473], ["N", 1.0, 0.3333, 0.473], ["Ga", 0.1667, 0.6667, 0.4314], ["Ga", 0.3333, 1.0, 0.4314], ["Ga", 0.1667, 0.1667, 0.4314], ["Ga", 0.3333, 0.5, 0.4314], ["Ga", 0.5, 0.8333, 0.4314], ["Ga", 0.5, 0.3333, 0.4314], ["Ga", 0.6667, 0.6667, 0.4314], ["Ga", 0.8333, 1.0, 0.4314], ["Ga", 0.6667, 0.1667, 0.4314], ["Ga", 0.8333, 0.5, 0.4314], ["Ga", 0.0, 0.8333, 0.4314], ["Ga", 1.0, 0.3333, 0.4314], ["N", 0.0, 0.5, 0.4177], ["N", 0.1667, 0.8333, 0.4177], ["N", 0.0, 0.0, 0.4177], ["N", 0.1667, 0.3333, 0.4177], ["N", 0.3333, 0.6667, 0.4177], ["N", 0.3333, 0.1667, 0.4177], ["N", 0.5, 0.5, 0.4177], ["N", 0.6667, 0.8333, 0.4177], ["N", 0.5, 0.0, 0.4177], ["N", 0.6667, 0.3333, 0.4177], ["N", 0.8333, 0.6667, 0.4177], ["N", 0.8333, 0.1667, 0.4177], ["Ga", 0.0, 0.5, 0.3761], ["Ga", 0.1667, 0.8333, 0.3761], ["Ga", 0.0, 0.0, 0.3761], ["Ga", 0.1667, 0.3333, 0.3761], ["Ga", 0.3333, 0.6667, 0.3761], ["Ga", 0.3333, 0.1667, 0.3761], ["Ga", 0.5, 0.5, 0.3761], ["Ga", 0.6667, 0.8333, 0.3761], ["Ga", 0.5, 0.0, 0.3761], ["Ga", 0.6667, 0.3333, 0.3761], ["Ga", 0.8333, 0.6667, 0.3761], ["Ga", 0.8333, 0.1667, 0.3761], ["N", 0.1667, 0.6667, 0.3625], ["N", 0.3333, 1.0, 0.3625], ["N", 0.1667, 0.1667, 0.3625], ["N", 0.3333, 0.5, 0.3625], ["N", 0.5, 0.8333, 0.3625], ["N", 0.5, 0.3333, 0.3625], ["N", 0.6667, 0.6667, 0.3625], ["N", 0.8333, 1.0, 0.3625], ["N", 0.6667, 0.1667, 0.3625], ["N", 0.8333, 0.5, 0.3625], ["N", 0.0, 0.8333, 0.3625], ["N", 1.0, 0.3333, 0.3625], ["H", 0.3333, 1.0, 0.3408], ["H", 0.1667, 0.1667, 0.3408], ["H", 0.3333, 0.5, 0.3408], ["H", 0.5, 0.8333, 0.3408], ["H", 0.6667, 0.6667, 0.3408], ["H", 0.6667, 0.1667, 0.3408], ["H", 0.8333, 0.5, 0.3408], ["H", 0.0, 0.8333, 0.3408], ["H", 1.0, 0.3333, 0.3408], ["Ga", 0.0023, 0.505, 0.9999], ["Ga", 0.1678, 0.8338, 0.0002], ["Ga", 0.0035, 0.0036, 0.001], ["Ga", 0.1723, 0.3356, 0.0008], ["Ga", 0.3339, 0.6699, 0.0023], ["Ga", 0.3362, 0.1686, 0.0012], ["Ga", 0.5018, 0.5007, 0.0008], ["Ga", 0.6711, 0.8369, 0.0005], ["Ga", 0.5053, 0.0014, 0.0006], ["Ga", 0.6676, 0.3349, 0.9996], ["Ga", 0.8354, 0.6671, 0.0001], ["Ga", 0.8335, 0.167, 0.9989], ["N", 0.1668, 0.6688, 0.0145], ["N", 0.3361, 0.0005, 0.0134], ["N", 0.17, 0.1686, 0.0143], ["N", 0.3362, 0.502, 0.0144], ["N", 0.5047, 0.8365, 0.0145], ["N", 0.5014, 0.3349, 0.0141], ["N", 0.6694, 0.668, 0.0136], ["N", 0.8359, 0.0036, 0.014], ["N", 0.6694, 0.1702, 0.0135], ["N", 0.8345, 0.5012, 0.0136], ["N", 0.0013, 0.8337, 0.0136], ["N", 0.0025, 0.3356, 0.0124], ["Ga", 0.1663, 0.6668, 0.0556], ["Ga", 0.3337, 0.9998, 0.0551], ["Ga", 0.1671, 0.1669, 0.0556], ["Ga", 0.3338, 0.5, 0.0556], ["Ga", 0.5011, 0.8342, 0.0556], ["Ga", 0.5005, 0.3336, 0.0554], ["Ga", 0.6673, 0.667, 0.0552], ["Ga", 0.8335, 0.0008, 0.0552], ["Ga", 0.6674, 0.1674, 0.055], ["Ga", 0.8335, 0.5002, 0.0551], ["Ga", 0.0001, 0.8331, 0.0552], ["Ga", 0.0001, 0.3335, 0.0546], ["N", 0.0, 0.5, 0.0689], ["N", 0.1667, 0.8333, 0.0689], ["N", 0.0, 0.0, 0.0689], ["N", 0.1667, 0.3333, 0.0689], ["N", 0.3333, 0.6667, 0.0689], ["N", 0.3333, 0.1667, 0.0689], ["N", 0.5, 0.5, 0.0689], ["N", 0.6667, 0.8333, 0.0689], ["N", 0.5, 0.0, 0.0689], ["N", 0.6667, 0.3333, 0.0689], ["N", 0.8333, 0.6667, 0.0689], ["N", 0.8333, 0.1667, 0.0689], ["Ga", 0.0, 0.5, 0.1106], ["Ga", 0.1667, 0.8333, 0.1106], ["Ga", 0.0, 0.0, 0.1106], ["Ga", 0.1667, 0.3333, 0.1106], ["Ga", 0.3333, 0.6667, 0.1106], ["Ga", 0.3333, 0.1667, 0.1106], ["Ga", 0.5, 0.5, 0.1106], ["Ga", 0.6667, 0.8333, 0.1106], ["Ga", 0.5, 0.0, 0.1106], ["Ga", 0.6667, 0.3333, 0.1106], ["Ga", 0.8333, 0.6667, 0.1106], ["Ga", 0.8333, 0.1667, 0.1106], ["N", 0.1667, 0.6667, 0.1242], ["N", 0.3333, 1.0, 0.1242], ["N", 0.1667, 0.1667, 0.1242], ["N", 0.3333, 0.5, 0.1242], ["N", 0.5, 0.8333, 0.1242], ["N", 0.5, 0.3333, 0.1242], ["N", 0.6667, 0.6667, 0.1242], ["N", 0.8333, 1.0, 0.1242], ["N", 0.6667, 0.1667, 0.1242], ["N", 0.8333, 0.5, 0.1242], ["N", 0.0, 0.8333, 0.1242], ["N", 1.0, 0.3333, 0.1242], ["Ga", 0.1667, 0.6667, 0.1658], ["Ga", 0.3333, 1.0, 0.1658], ["Ga", 0.1667, 0.1667, 0.1658], ["Ga", 0.3333, 0.5, 0.1658], ["Ga", 0.5, 0.8333, 0.1658], ["Ga", 0.5, 0.3333, 0.1658], ["Ga", 0.6667, 0.6667, 0.1658], ["Ga", 0.8333, 1.0, 0.1658], ["Ga", 0.6667, 0.1667, 0.1658], ["Ga", 0.8333, 0.5, 0.1658], ["Ga", 0.0, 0.8333, 0.1658], ["Ga", 1.0, 0.3333, 0.1658], ["N", 0.0, 0.5, 0.1795], ["N", 0.1667, 0.8333, 0.1795], ["N", 0.0, 0.0, 0.1795], ["N", 0.1667, 0.3333, 0.1795], ["N", 0.3333, 0.6667, 0.1795], ["N", 0.3333, 0.1667, 0.1795], ["N", 0.5, 0.5, 0.1795], ["N", 0.6667, 0.8333, 0.1795], ["N", 0.5, 0.0, 0.1795], ["N", 0.6667, 0.3333, 0.1795], ["N", 0.8333, 0.6667, 0.1795], ["N", 0.8333, 0.1667, 0.1795], ["Ga", 0.0, 0.5, 0.2211], ["Ga", 0.1667, 0.8333, 0.2211], ["Ga", 0.0, 0.0, 0.2211], ["Ga", 0.1667, 0.3333, 0.2211], ["Ga", 0.3333, 0.6667, 0.2211], ["Ga", 0.3333, 0.1667, 0.2211], ["Ga", 0.5, 0.5, 0.2211], ["Ga", 0.6667, 0.8333, 0.2211], ["Ga", 0.5, 0.0, 0.2211], ["Ga", 0.6667, 0.3333, 0.2211], ["Ga", 0.8333, 0.6667, 0.2211], ["Ga", 0.8333, 0.1667, 0.2211], ["N", 0.1667, 0.6667, 0.2348], ["N", 0.3333, 1.0, 0.2348], ["N", 0.1667, 0.1667, 0.2348], ["N", 0.3333, 0.5, 0.2348], ["N", 0.5, 0.8333, 0.2348], ["N", 0.5, 0.3333, 0.2348], ["N", 0.6667, 0.6667, 0.2348], ["N", 0.8333, 1.0, 0.2348], ["N", 0.6667, 0.1667, 0.2348], ["N", 0.8333, 0.5, 0.2348], ["N", 0.0, 0.8333, 0.2348], ["N", 1.0, 0.3333, 0.2348], ["H", 0.3333, 1.0, 0.2565], ["H", 0.1667, 0.1667, 0.2565], ["H", 0.3333, 0.5, 0.2565], ["H", 0.5, 0.8333, 0.2565], ["H", 0.6667, 0.6667, 0.2565], ["H", 0.6667, 0.1667, 0.2565], ["H", 0.8333, 0.5, 0.2565], ["H", 0.0, 0.8333, 0.2565], ["H", 1.0, 0.3333, 0.2565], ["O", 0.5129, 0.011, 0.9608], ["O", 0.6352, 0.4287, 0.7949], ["O", 0.7314, 0.585, 0.6889], ["Zr", 0.6796, 0.7533, 0.7662], ["Lu", 0.559, 0.8355, 0.8212], ["Zr", 0.0365, 0.6727, 0.9297], ["O", 0.4952, 0.7326, 0.7487], ["O", 0.2517, 0.7089, 0.7337], ["Zr", 0.736, 0.2063, 0.7156], ["O", 0.9827, 0.5033, 0.6369], ["O", 0.3872, 0.3491, 0.8354], ["O", 0.7064, 0.9321, 0.7874], ["Lu", 0.3163, 0.2178, 0.72], ["Lu", 0.8758, 0.4114, 0.8786], ["O", 0.6825, 0.0272, 0.8785], ["O", 0.8472, 0.2407, 0.9079], ["O", 0.809, 0.6528, 0.6361], ["Zr", 0.2126, 0.7607, 0.8243], ["O", 0.038, 0.0913, 0.8007], ["O", 0.1019, 0.2416, 0.9091], ["O", 0.2368, 0.8276, 0.9075], ["O", 0.8329, 0.5232, 0.9116], ["O", 0.9957, 0.8223, 0.9098], ["O", 0.6752, 0.8682, 0.695], ["Zr", 0.305, 0.69, 0.8876], ["O", 0.3429, 0.5594, 0.91], ["O", 0.4721, 0.3715, 0.9094], ["Lu", 0.0172, 0.3508, 0.9382], ["Lu", 0.686, 0.01, 0.6586], ["Lu", 0.8778, 0.7022, 0.7197], ["O", 0.4923, 0.521, 0.6373], ["O", 0.0205, 0.0185, 0.6361], ["O", 0.3403, 0.8148, 0.6815], ["Zr", 0.666, 0.4932, 0.9347], ["O", 0.3454, 0.6785, 0.9641], ["O", 0.9154, 0.5137, 0.8365], ["Zr", 0.4838, 0.6684, 0.9411], ["Zr", 0.4673, 0.7919, 0.7078], ["Lu", 0.9788, 0.3167, 0.6592], ["O", 0.6664, 0.5904, 0.7448], ["O", 0.3377, 0.1647, 0.9614], ["O", 0.0013, 0.9978, 0.9624], ["Zr", 0.9404, 0.1365, 0.8811], ["Zr", 0.1816, 0.6821, 0.6593], ["Lu", 0.9108, 0.0185, 0.7142], ["O", 0.1015, 0.8602, 0.8366], ["O", 0.6703, 0.6861, 0.9143], ["O", 0.4531, 0.6326, 0.6871], ["O", 0.0549, 0.041, 0.8654], ["O", 0.301, 0.0636, 0.6896], ["O", 0.3023, 0.6371, 0.6345], ["O", 0.1764, 0.8361, 0.9604], ["O", 0.8373, 0.6695, 0.9592], ["Zr", 0.3171, 0.4682, 0.6615], ["Zr", 0.4812, 0.1546, 0.6657], ["O", 0.8369, 0.7501, 0.8031], ["O", 0.8234, 0.1753, 0.6324], ["Zr", 0.8688, 0.8544, 0.9375], ["O", 0.9857, 0.8989, 0.6916], ["O", 0.1104, 0.1519, 0.7328], ["O", 0.2395, 0.4292, 0.7953], ["O", 0.1515, 0.8282, 0.6363], ["Zr", 0.1317, 0.9723, 0.6605], ["Zr", 0.6395, 0.3974, 0.7487], ["O", 0.5777, 0.0568, 0.6936], ["Zr", 0.539, 0.0764, 0.8631], ["Zr", 0.4246, 0.4277, 0.7973], ["Zr", 0.6745, 0.0561, 0.9273], ["Lu", 0.6518, 0.6914, 0.6635], ["O", 0.6067, 0.0591, 0.8223], ["O", 0.3519, 0.8818, 0.8578], ["O", 0.5167, 0.0837, 0.9096], ["O", 0.1544, 0.3343, 0.6356], ["O", 0.8604, 0.1466, 0.688], ["O", 0.8287, 0.1724, 0.9596], ["Zr", 0.3454, 0.0004, 0.9386], ["Zr", 0.9625, 0.9372, 0.8252], ["O", 0.0841, 0.5481, 0.9048], ["O", 0.6775, 0.833, 0.961], ["O", 0.5146, 0.0306, 0.6381], ["O", 0.8554, 0.8567, 0.7443], ["O", 0.0112, 0.6557, 0.687], ["O", 0.3758, 0.7973, 0.7994], ["Zr", 0.2834, 0.6265, 0.7675], ["O", 0.1963, 0.6097, 0.8502], ["O", 0.6527, 0.2923, 0.864], ["O", 0.7858, 0.903, 0.8484], ["O", 0.3286, 0.1378, 0.6378], ["O", 0.4189, 0.3297, 0.7596], ["O", 0.6504, 0.3329, 0.6422], ["O", 0.5698, 0.2849, 0.7103], ["O", 0.6614, 0.3591, 0.9612], ["Zr", 0.8193, 0.5114, 0.6621], ["O", 0.8385, 0.139, 0.7446], ["O", 0.317, 0.3336, 0.6872], ["O", 0.0105, 0.5212, 0.9606], ["O", 0.5068, 0.5085, 0.9607], ["O", 0.523, 0.8352, 0.9136], ["O", 0.8193, 0.9754, 0.9118], ["Lu", 0.0619, 0.2418, 0.7672], ["O", 0.6633, 0.5457, 0.855], ["Zr", 0.5034, 0.3502, 0.8669], ["Zr", 0.7288, 0.127, 0.785], ["Lu", 0.0487, 0.5282, 0.7193], ["O", 0.6723, 0.8448, 0.6344], ["O", 0.6525, 0.2111, 0.7573], ["Zr", 0.6596, 0.8148, 0.8835], ["O", 0.8546, 0.5066, 0.74], ["O", 0.1207, 0.6138, 0.7937], ["O", 0.5363, 0.638, 0.8], ["O", 0.9704, 0.2953, 0.8573], ["O", 0.1314, 0.4433, 0.7482], ["O", 0.1535, 0.5003, 0.6817], ["O", 0.1843, 0.3329, 0.9612], ["Lu", 0.0609, 0.4308, 0.8214], ["Zr", 0.1851, 0.9636, 0.8775], ["O", 0.8566, 0.3747, 0.6904], ["Zr", 0.7759, 0.5631, 0.8216], ["Zr", 0.2759, 0.2674, 0.9314], ["O", 0.484, 0.7257, 0.8614], ["O", 0.2428, 0.0834, 0.9134], ["O", 0.9128, 0.2706, 0.7956], ["O", 0.3741, 0.1276, 0.8643]]}, "structure_after_r2scan": {"lattice_angstrom": [[9.567, 5.524, 0.0], [-9.567, 5.524, 0.0], [0.0, 0.0, 46.981]], "sites_fractional": [["Ga", 0.9974, 0.5007, 0.5966], ["Ga", 0.1632, 0.8332, 0.5966], ["Ga", 0.9985, 0.0033, 0.597], ["Ga", 0.1639, 0.3325, 0.5947], ["Ga", 0.3314, 0.6641, 0.5961], ["Ga", 0.3292, 0.1645, 0.5984], ["Ga", 0.4986, 0.5013, 0.5973], ["Ga", 0.6654, 0.8349, 0.5964], ["Ga", 0.4968, 0.0033, 0.5985], ["Ga", 0.6619, 0.3318, 0.5998], ["Ga", 0.8298, 0.6674, 0.5968], ["Ga", 0.8283, 0.1659, 0.5945], ["N", 0.1641, 0.6672, 0.5835], ["N", 0.33, 0.9988, 0.5838], ["N", 0.1669, 0.1668, 0.5829], ["N", 0.333, 0.4996, 0.5825], ["N", 0.4969, 0.8359, 0.5842], ["N", 0.4974, 0.3325, 0.585], ["N", 0.6639, 0.6672, 0.5831], ["N", 0.8323, 0.0003, 0.5826], ["N", 0.6608, 0.1686, 0.5834], ["N", 0.828, 0.4975, 0.5842], ["N", 0.9973, 0.8336, 0.5837], ["N", 0.997, 0.335, 0.5826], ["Ga", 0.1663, 0.6669, 0.5419], ["Ga", 0.3334, 0.0001, 0.5423], ["Ga", 0.1672, 0.1664, 0.5418], ["Ga", 0.3339, 0.5001, 0.5415], ["Ga", 0.4997, 0.8344, 0.5424], ["Ga", 0.4999, 0.333, 0.5429], ["Ga", 0.6662, 0.6666, 0.5419], ["Ga", 0.8336, 0.9997, 0.5416], ["Ga", 0.6651, 0.1673, 0.5421], ["Ga", 0.8319, 0.4989, 0.5425], ["Ga", 0.9996, 0.8334, 0.5421], ["Ga", 0.9997, 0.3339, 0.5415], ["N", 0.0, 0.5, 0.5283], ["N", 0.1667, 0.8333, 0.5283], ["N", 0.0, 0.0, 0.5283], ["N", 0.1667, 0.3333, 0.5283], ["N", 0.3333, 0.6667, 0.5283], ["N", 0.3333, 0.1667, 0.5283], ["N", 0.5, 0.5, 0.5283], ["N", 0.6667, 0.8333, 0.5283], ["N", 0.5, 0.0, 0.5283], ["N", 0.6667, 0.3333, 0.5283], ["N", 0.8333, 0.6667, 0.5283], ["N", 0.8333, 0.1667, 0.5283], ["Ga", 0.0, 0.5, 0.4866], ["Ga", 0.1667, 0.8333, 0.4866], ["Ga", 0.0, 0.0, 0.4866], ["Ga", 0.1667, 0.3333, 0.4866], ["Ga", 0.3333, 0.6667, 0.4866], ["Ga", 0.3333, 0.1667, 0.4866], ["Ga", 0.5, 0.5, 0.4866], ["Ga", 0.6667, 0.8333, 0.4866], ["Ga", 0.5, 0.0, 0.4866], ["Ga", 0.6667, 0.3333, 0.4866], ["Ga", 0.8333, 0.6667, 0.4866], ["Ga", 0.8333, 0.1667, 0.4866], ["N", 0.1667, 0.6667, 0.473], ["N", 0.3333, 1.0, 0.473], ["N", 0.1667, 0.1667, 0.473], ["N", 0.3333, 0.5, 0.473], ["N", 0.5, 0.8333, 0.473], ["N", 0.5, 0.3333, 0.473], ["N", 0.6667, 0.6667, 0.473], ["N", 0.8333, 1.0, 0.473], ["N", 0.6667, 0.1667, 0.473], ["N", 0.8333, 0.5, 0.473], ["N", 0.0, 0.8333, 0.473], ["N", 1.0, 0.3333, 0.473], ["Ga", 0.1667, 0.6667, 0.4314], ["Ga", 0.3333, 1.0, 0.4314], ["Ga", 0.1667, 0.1667, 0.4314], ["Ga", 0.3333, 0.5, 0.4314], ["Ga", 0.5, 0.8333, 0.4314], ["Ga", 0.5, 0.3333, 0.4314], ["Ga", 0.6667, 0.6667, 0.4314], ["Ga", 0.8333, 1.0, 0.4314], ["Ga", 0.6667, 0.1667, 0.4314], ["Ga", 0.8333, 0.5, 0.4314], ["Ga", 0.0, 0.8333, 0.4314], ["Ga", 1.0, 0.3333, 0.4314], ["N", 0.0, 0.5, 0.4177], ["N", 0.1667, 0.8333, 0.4177], ["N", 0.0, 0.0, 0.4177], ["N", 0.1667, 0.3333, 0.4177], ["N", 0.3333, 0.6667, 0.4177], ["N", 0.3333, 0.1667, 0.4177], ["N", 0.5, 0.5, 0.4177], ["N", 0.6667, 0.8333, 0.4177], ["N", 0.5, 0.0, 0.4177], ["N", 0.6667, 0.3333, 0.4177], ["N", 0.8333, 0.6667, 0.4177], ["N", 0.8333, 0.1667, 0.4177], ["Ga", 0.0, 0.5, 0.3761], ["Ga", 0.1667, 0.8333, 0.3761], ["Ga", 0.0, 0.0, 0.3761], ["Ga", 0.1667, 0.3333, 0.3761], ["Ga", 0.3333, 0.6667, 0.3761], ["Ga", 0.3333, 0.1667, 0.3761], ["Ga", 0.5, 0.5, 0.3761], ["Ga", 0.6667, 0.8333, 0.3761], ["Ga", 0.5, 0.0, 0.3761], ["Ga", 0.6667, 0.3333, 0.3761], ["Ga", 0.8333, 0.6667, 0.3761], ["Ga", 0.8333, 0.1667, 0.3761], ["N", 0.1667, 0.6667, 0.3625], ["N", 0.3333, 1.0, 0.3625], ["N", 0.1667, 0.1667, 0.3625], ["N", 0.3333, 0.5, 0.3625], ["N", 0.5, 0.8333, 0.3625], ["N", 0.5, 0.3333, 0.3625], ["N", 0.6667, 0.6667, 0.3625], ["N", 0.8333, 1.0, 0.3625], ["N", 0.6667, 0.1667, 0.3625], ["N", 0.8333, 0.5, 0.3625], ["N", 0.0, 0.8333, 0.3625], ["N", 1.0, 0.3333, 0.3625], ["H", 0.3333, 1.0, 0.3408], ["H", 0.1667, 0.1667, 0.3408], ["H", 0.3333, 0.5, 0.3408], ["H", 0.5, 0.8333, 0.3408], ["H", 0.6667, 0.6667, 0.3408], ["H", 0.6667, 0.1667, 0.3408], ["H", 0.8333, 0.5, 0.3408], ["H", 0.0, 0.8333, 0.3408], ["H", 1.0, 0.3333, 0.3408], ["Ga", 0.0028, 0.5033, 0.9999], ["Ga", 0.1687, 0.8321, 0.9995], ["Ga", 0.0039, 0.0018, 0.001], ["Ga", 0.1725, 0.3338, 0.0009], ["Ga", 0.3348, 0.6684, 0.0024], ["Ga", 0.3368, 0.1664, 0.0008], ["Ga", 0.5019, 0.4985, 0.0008], ["Ga", 0.6709, 0.8359, 0.0001], ["Ga", 0.5055, 0.9998, 0.0005], ["Ga", 0.6681, 0.3333, 0.9996], ["Ga", 0.8358, 0.6651, 0.0001], ["Ga", 0.8336, 0.1652, 0.9991], ["N", 0.1675, 0.6677, 0.0143], ["N", 0.3362, 0.9986, 0.0132], ["N", 0.1707, 0.1668, 0.0142], ["N", 0.3367, 0.5003, 0.0144], ["N", 0.5052, 0.8353, 0.0145], ["N", 0.5017, 0.333, 0.014], ["N", 0.6697, 0.667, 0.0134], ["N", 0.8364, 0.0017, 0.0139], ["N", 0.6696, 0.1685, 0.0135], ["N", 0.8352, 0.4997, 0.0136], ["N", 0.0025, 0.8321, 0.0135], ["N", 0.0028, 0.334, 0.0124], ["Ga", 0.1663, 0.6669, 0.0555], ["Ga", 0.3336, 0.9995, 0.055], ["Ga", 0.1672, 0.1667, 0.0555], ["Ga", 0.3339, 0.4998, 0.0556], ["Ga", 0.5013, 0.8341, 0.0556], ["Ga", 0.5004, 0.3334, 0.0553], ["Ga", 0.6672, 0.667, 0.0551], ["Ga", 0.8335, 0.0004, 0.0552], ["Ga", 0.6672, 0.1672, 0.055], ["Ga", 0.8335, 0.5, 0.0551], ["Ga", 0.0004, 0.8329, 0.0551], ["Ga", 0.0, 0.3333, 0.0546], ["N", 0.0, 0.5, 0.0689], ["N", 0.1667, 0.8333, 0.0689], ["N", 0.0, 0.0, 0.0689], ["N", 0.1667, 0.3333, 0.0689], ["N", 0.3333, 0.6667, 0.0689], ["N", 0.3333, 0.1667, 0.0689], ["N", 0.5, 0.5, 0.0689], ["N", 0.6667, 0.8333, 0.0689], ["N", 0.5, 0.0, 0.0689], ["N", 0.6667, 0.3333, 0.0689], ["N", 0.8333, 0.6667, 0.0689], ["N", 0.8333, 0.1667, 0.0689], ["Ga", 0.0, 0.5, 0.1106], ["Ga", 0.1667, 0.8333, 0.1106], ["Ga", 0.0, 0.0, 0.1106], ["Ga", 0.1667, 0.3333, 0.1106], ["Ga", 0.3333, 0.6667, 0.1106], ["Ga", 0.3333, 0.1667, 0.1106], ["Ga", 0.5, 0.5, 0.1106], ["Ga", 0.6667, 0.8333, 0.1106], ["Ga", 0.5, 0.0, 0.1106], ["Ga", 0.6667, 0.3333, 0.1106], ["Ga", 0.8333, 0.6667, 0.1106], ["Ga", 0.8333, 0.1667, 0.1106], ["N", 0.1667, 0.6667, 0.1242], ["N", 0.3333, 1.0, 0.1242], ["N", 0.1667, 0.1667, 0.1242], ["N", 0.3333, 0.5, 0.1242], ["N", 0.5, 0.8333, 0.1242], ["N", 0.5, 0.3333, 0.1242], ["N", 0.6667, 0.6667, 0.1242], ["N", 0.8333, 1.0, 0.1242], ["N", 0.6667, 0.1667, 0.1242], ["N", 0.8333, 0.5, 0.1242], ["N", 0.0, 0.8333, 0.1242], ["N", 1.0, 0.3333, 0.1242], ["Ga", 0.1667, 0.6667, 0.1658], ["Ga", 0.3333, 1.0, 0.1658], ["Ga", 0.1667, 0.1667, 0.1658], ["Ga", 0.3333, 0.5, 0.1658], ["Ga", 0.5, 0.8333, 0.1658], ["Ga", 0.5, 0.3333, 0.1658], ["Ga", 0.6667, 0.6667, 0.1658], ["Ga", 0.8333, 1.0, 0.1658], ["Ga", 0.6667, 0.1667, 0.1658], ["Ga", 0.8333, 0.5, 0.1658], ["Ga", 0.0, 0.8333, 0.1658], ["Ga", 1.0, 0.3333, 0.1658], ["N", 0.0, 0.5, 0.1795], ["N", 0.1667, 0.8333, 0.1795], ["N", 0.0, 0.0, 0.1795], ["N", 0.1667, 0.3333, 0.1795], ["N", 0.3333, 0.6667, 0.1795], ["N", 0.3333, 0.1667, 0.1795], ["N", 0.5, 0.5, 0.1795], ["N", 0.6667, 0.8333, 0.1795], ["N", 0.5, 0.0, 0.1795], ["N", 0.6667, 0.3333, 0.1795], ["N", 0.8333, 0.6667, 0.1795], ["N", 0.8333, 0.1667, 0.1795], ["Ga", 0.0, 0.5, 0.2211], ["Ga", 0.1667, 0.8333, 0.2211], ["Ga", 0.0, 0.0, 0.2211], ["Ga", 0.1667, 0.3333, 0.2211], ["Ga", 0.3333, 0.6667, 0.2211], ["Ga", 0.3333, 0.1667, 0.2211], ["Ga", 0.5, 0.5, 0.2211], ["Ga", 0.6667, 0.8333, 0.2211], ["Ga", 0.5, 0.0, 0.2211], ["Ga", 0.6667, 0.3333, 0.2211], ["Ga", 0.8333, 0.6667, 0.2211], ["Ga", 0.8333, 0.1667, 0.2211], ["N", 0.1667, 0.6667, 0.2348], ["N", 0.3333, 1.0, 0.2348], ["N", 0.1667, 0.1667, 0.2348], ["N", 0.3333, 0.5, 0.2348], ["N", 0.5, 0.8333, 0.2348], ["N", 0.5, 0.3333, 0.2348], ["N", 0.6667, 0.6667, 0.2348], ["N", 0.8333, 1.0, 0.2348], ["N", 0.6667, 0.1667, 0.2348], ["N", 0.8333, 0.5, 0.2348], ["N", 0.0, 0.8333, 0.2348], ["N", 1.0, 0.3333, 0.2348], ["H", 0.3333, 1.0, 0.2565], ["H", 0.1667, 0.1667, 0.2565], ["H", 0.3333, 0.5, 0.2565], ["H", 0.5, 0.8333, 0.2565], ["H", 0.6667, 0.6667, 0.2565], ["H", 0.6667, 0.1667, 0.2565], ["H", 0.8333, 0.5, 0.2565], ["H", 0.0, 0.8333, 0.2565], ["H", 1.0, 0.3333, 0.2565], ["O", 0.512, 0.0029, 0.9609], ["O", 0.618, 0.3966, 0.7968], ["O", 0.7416, 0.5816, 0.6885], ["Zr", 0.6826, 0.7285, 0.7686], ["Lu", 0.5525, 0.8153, 0.8227], ["Zr", 0.0396, 0.6641, 0.9292], ["O", 0.4878, 0.6815, 0.7504], ["O", 0.2576, 0.6854, 0.7333], ["Zr", 0.7564, 0.2174, 0.717], ["O", 0.9917, 0.506, 0.6366], ["O", 0.3726, 0.3206, 0.837], ["O", 0.6934, 0.9069, 0.7864], ["Lu", 0.3073, 0.2117, 0.7192], ["Lu", 0.8695, 0.3993, 0.879], ["O", 0.6856, 0.0082, 0.8771], ["O", 0.8428, 0.227, 0.9079], ["O", 0.8125, 0.6517, 0.6357], ["Zr", 0.2174, 0.7499, 0.824], ["O", 0.0311, 0.0672, 0.8008], ["O", 0.1016, 0.2337, 0.9093], ["O", 0.2374, 0.8199, 0.9055], ["O", 0.8351, 0.5184, 0.9117], ["O", 0.9965, 0.8162, 0.9098], ["O", 0.6644, 0.8589, 0.696], ["Zr", 0.3068, 0.6744, 0.8865], ["O", 0.338, 0.543, 0.9112], ["O", 0.473, 0.3594, 0.9098], ["Lu", 0.0164, 0.3433, 0.9381], ["Lu", 0.6726, 0.0033, 0.6603], ["Lu", 0.8852, 0.6965, 0.719], ["O", 0.4936, 0.5126, 0.6367], ["O", 0.0196, 0.0147, 0.6355], ["O", 0.3678, 0.8085, 0.6818], ["Zr", 0.6659, 0.4858, 0.9344], ["O", 0.3471, 0.6742, 0.9642], ["O", 0.9026, 0.4934, 0.8363], ["Zr", 0.4816, 0.6593, 0.9411], ["Zr", 0.4621, 0.7485, 0.71], ["Lu", 0.9796, 0.3055, 0.6584], ["O", 0.7002, 0.5742, 0.7486], ["O", 0.3391, 0.1591, 0.9611], ["O", 0.0015, 0.9919, 0.9624], ["Zr", 0.9391, 0.1306, 0.8818], ["Zr", 0.1955, 0.6858, 0.6609], ["Lu", 0.9044, 0.0058, 0.7144], ["O", 0.1067, 0.8494, 0.8382], ["O", 0.6717, 0.6757, 0.9155], ["O", 0.4606, 0.5989, 0.6883], ["O", 0.0419, 0.0251, 0.8656], ["O", 0.2993, 0.0571, 0.6893], ["O", 0.306, 0.6344, 0.6346], ["O", 0.1792, 0.8311, 0.9595], ["O", 0.8369, 0.6637, 0.9595], ["Zr", 0.3148, 0.4554, 0.6602], ["Zr", 0.4829, 0.161, 0.6662], ["O", 0.837, 0.7293, 0.8027], ["O", 0.8173, 0.1647, 0.6329], ["Zr", 0.8684, 0.8466, 0.9381], ["O", 0.9792, 0.8874, 0.6906], ["O", 0.1017, 0.1292, 0.7346], ["O", 0.2333, 0.4154, 0.7963], ["O", 0.1583, 0.8275, 0.6374], ["Zr", 0.1322, 0.9727, 0.6605], ["Zr", 0.6206, 0.3661, 0.7495], ["O", 0.5962, 0.0966, 0.6917], ["Zr", 0.5402, 0.0578, 0.8628], ["Zr", 0.4166, 0.4069, 0.7995], ["Zr", 0.6745, 0.0397, 0.9282], ["Lu", 0.6561, 0.6834, 0.6626], ["O", 0.6053, 0.0435, 0.8218], ["O", 0.3778, 0.8541, 0.8544], ["O", 0.5202, 0.0686, 0.9096], ["O", 0.1548, 0.3328, 0.6334], ["O", 0.863, 0.1414, 0.6886], ["O", 0.829, 0.1655, 0.9598], ["Zr", 0.3489, 0.995, 0.9376], ["Zr", 0.9579, 0.9147, 0.8254], ["O", 0.0826, 0.5365, 0.9049], ["O", 0.6765, 0.8348, 0.9604], ["O", 0.5102, 0.0314, 0.638], ["O", 0.8445, 0.8397, 0.7433], ["O", 0.0256, 0.6548, 0.6892], ["O", 0.375, 0.7734, 0.798], ["Zr", 0.2791, 0.6014, 0.7686], ["O", 0.1882, 0.595, 0.8501], ["O", 0.6487, 0.2729, 0.8647], ["O", 0.7727, 0.8665, 0.8465], ["O", 0.3269, 0.1401, 0.6375], ["O", 0.4088, 0.3197, 0.7602], ["O", 0.6549, 0.3371, 0.6413], ["O", 0.5407, 0.2906, 0.7104], ["O", 0.6634, 0.3538, 0.9611], ["Zr", 0.8274, 0.5073, 0.6608], ["O", 0.8386, 0.1262, 0.7452], ["O", 0.2691, 0.2981, 0.6845], ["O", 0.012, 0.5158, 0.9605], ["O", 0.5054, 0.5006, 0.9606], ["O", 0.5197, 0.8199, 0.9126], ["O", 0.8198, 0.9643, 0.9119], ["Lu", 0.0542, 0.2223, 0.7683], ["O", 0.6532, 0.5185, 0.8564], ["Zr", 0.4932, 0.3226, 0.8676], ["Zr", 0.718, 0.1038, 0.7842], ["Lu", 0.0521, 0.5104, 0.7184], ["O", 0.6659, 0.8393, 0.6351], ["O", 0.6314, 0.1782, 0.756], ["Zr", 0.6598, 0.7977, 0.8831], ["O", 0.8337, 0.4276, 0.737], ["O", 0.1173, 0.6021, 0.7935], ["O", 0.5411, 0.6146, 0.8031], ["O", 0.97, 0.288, 0.8579], ["O", 0.1274, 0.4211, 0.7478], ["O", 0.1599, 0.4957, 0.681], ["O", 0.1826, 0.3274, 0.9615], ["Lu", 0.0475, 0.417, 0.821], ["Zr", 0.1683, 0.9504, 0.8793], ["O", 0.8641, 0.3721, 0.6865], ["Zr", 0.7605, 0.5393, 0.822], ["Zr", 0.2773, 0.2643, 0.9318], ["O", 0.4823, 0.6916, 0.8625], ["O", 0.245, 0.0811, 0.9132], ["O", 0.9024, 0.2482, 0.7963], ["O", 0.3693, 0.0969, 0.8644]]}, "definitions": "The barrier for holes is the channel's valence edge less the insulator's, and that for electrons is the insulator's conduction edge less the channel's. By our own rule, the glass's valence edge passes over one filled level for every 20 anions, which in oxides usually puts it 0.2 to 0.7 eV under the highest, and with nitrogen can put it further. Its conduction edge passes over up to as many empty levels that are spread over fewer than ten atoms.", "run_times": ["r²SCAN and HSE06 on the channel's crystal (4 atoms): 11 s on 16 vCPUs (Intel Xeon).", "melt, quench and vibrations of the glass with PET-MAD, 6 runs (97 atoms): 1,936 to 2,027 s each on 4 vCPUs (AMD EPYC).", "r²SCAN relaxation of the glass in the DFT code, 6 runs (97 atoms): 131 to 505 s each on 16 vCPUs (AMD EPYC, Intel Xeon).", "levels of the glass in the DFT code, once with HSE06 and twice with dielectric-dependent PBE0, 6 runs (97 atoms): 249 to 552 s each on 16 vCPUs (AMD EPYC, Intel Xeon).", "melt and quench of the insulator on the channel with PET-MAD, 10 runs (291 atoms): 719 to 1,577 s each on 16 vCPUs (AMD EPYC, Intel Xeon).", "r²SCAN relaxation of the stack in the DFT code, 10 runs (381 atoms): 461 to 874 s each on 16 vCPUs (AMD EPYC, Intel Xeon)."]}